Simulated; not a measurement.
{"formula": "Zn3NF3", "space_group": "Pm-3m", "property": "spin–orbit splittings at the band edges", "method": {"name": "r²SCAN with spin–orbit coupling", "program": "dft", "known_error": "In our tests on 11 semiconductors with no atom heavier than tellurium, r²SCAN's split-off energies were typically 5% under the measured ones (in Carrier and Wei, arXiv:cond-mat/0403409), while its gaps are usually too narrow, and its spin splittings have had only one test against measurement (Sakano et al., arXiv:1205.3005)."}, "notes": ["The bands, and so the gap, were made self-consistent with spin–orbit coupling, with no atom moved.", "The crystal has an inversion, which with time reversal keeps every level twofold, so no band's spins are split.", "The remaining notes are on the crystal's structure and ground state.", "The gap in r²SCAN is typically 20 to 30% too narrow, by our tests."], "structure": {"cell": {"a": 4.242}, "sites": [["Zn", "3c", 0, 0.5, 0.5], ["N", "1b", 0.5, 0.5, 0.5], ["F", "3d", 0.5, 0, 0]], "relaxed_in": "r²SCAN", "starting_structure": "a calculated one from the Alexandria database"}, "values": {"r²SCAN_gap_without_the_coupling_eV": 1.81, "r²SCAN_gap_with_the_coupling_eV": 1.78, "valence_top_at": "R", "conduction_bottom_at": "Γ", "valence_split_off_energy_eV": 0.052, "valence_spin_splitting_meV": 0, "valence_spin_splitting_coefficient_α_eV_Å": 0, "conduction_spin_splitting_meV": 0, "conduction_spin_splitting_coefficient_α_eV_Å": 0}, "ground_state": {"method": "r²SCAN", "program": "dft", "energy_above_hull_meV_per_atom": 50, "magnetic_order": "none"}, "notes_on_the_results": {"notes": ["Without the coupling, the valence edge at R is a threefold level. With it, the edge there is twofold, counting spins, and a fourfold level lies 52 meV lower, which is the split-off energy. The coupling has the reverse of its sign in p orbitals, so papers often give this energy a minus sign.", "Without the coupling, the conduction edge isn't a threefold level that lies clear of the other bands, so it gets no split-off energy.", "The remaining notes are on the crystal's structure and ground state.", "The crystal lies 50 meV per atom above another structure of this formula, one from our own calculations in space group P-3m1."]}, "run_times": {"this_property": ["r²SCAN+SOC single point with band energies (7 atoms, 108 k-points, with a search for the band edges over many further k-points): 5 s on 16 vCPUs (AMD EPYC)."]}}